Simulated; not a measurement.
{"formula": "TbCoSi3", "space_group": "I4mm", "property": "Seebeck coefficient against doping and temperature", "of": {"carriers": "electrons"}, "method": {"name": "Boltzmann equation at a constant relaxation time, on r²SCAN's bands with spin–orbit coupling", "program": "VASP 6.6.1 and BoltzTraP2 26.3.1", "known_error": "In our tests on six undoped semimetals at 300 K, it had the wrong sign in four, and missed the measured coefficients by 9 to 177 μV/K. In later tests with our DFT code on ScAs and WSi₂, whose bands overlap by over 1 eV, it had the right signs, and missed their small coefficients by up to 7 μV/K. Our only test on a doped crystal whose bands overlap by over 0.1 eV in r²SCAN was Cu₃SbSe₄, which is really a semiconductor, and there it missed measured coefficients by up to 340 μV/K."}, "notes": ["The bands are VASP's, with its own PAW files, since our DFT code can't give spin–orbit coupling with the PAW files that we made to hold 4f in the core. So their gap without the coupling can differ from the ground state's.", "Each mass is that of one parabolic band with as many electrons and the same conductivity or Seebeck coefficient. Those are of the electrons alone, and count the undoped crystal's own among them.", "The values without an axis are for grains of all orientations side by side.", "While one sign of carrier conducts, the coefficient depends on how the relaxation time changes with energy, and not on its length. The second set of values has scattering in proportion to the density of states, which in doped crystals missed measurements by more, nearly always falling short, and sometimes had the wrong sign. Among undoped semimetals it had the measured sign in CoSi, NbP, NbAs, TaAs and ScAs, but on r²SCAN's bands not in Fe₂VAl.", "Doping only moves the Fermi level in the static crystal's bands, which is crude at 10²¹ per cm³. Phonon drag and polarons are left out, and whether the crystal can be so doped or so heated isn't calculated.", "The remaining notes are on the crystal's structure and ground state.", "Tb is calculated as trivalent, with its 4f electrons held in the core, so their moment and levels are left out. Its PAW file is pslibrary's, regenerated with an added f projector that was set by agreement with VASP."], "caution": "Some of these results are doubtful; see the notes after them.", "structure": {"cell": {"a": 4.042, "c": 9.482}, "sites": [["Tb", "2a", 0, 0, 0], ["Co", "2a", 0, 0, 0.3434], ["Si", "2a", 0, 0, 0.5754], ["Si", "4b", 0, 0.5, 0.2423]], "relaxed_in": "r²SCAN", "starting_structure": "a calculated one from the Materials Project"}, "values": {"net_doping_per_cm3": [1e+18, 1e+19, 1e+20, 1e+21], "seebeck_coefficient_microvolt_per_K": {"300 K": [1, 1, 1, -1], "600 K": [0, 0, 0, -2], "900 K": [-1, -1, -1, -3]}, "seebeck_coefficient_with_scattering_by_density_of_states_microvolt_per_K": {"300 K": [8, 8, 8, 12], "600 K": [13, 13, 13, 12], "900 K": [11, 11, 11, 9]}, "seebeck_coefficient_by_axis_microvolt_per_K": {"a": {"300 K": [0, 0, -1, -4], "600 K": [-4, -4, -4, -7], "900 K": [-7, -7, -7, -9]}, "c": {"300 K": [6, 6, 7, 7], "600 K": [13, 13, 13, 13], "900 K": [18, 18, 18, 17]}}, "conductivity_over_relaxation_time_1e18_per_ohm_m_s": {"300 K": [330, 330, 330, 330], "600 K": [340, 340, 340, 340], "900 K": [340, 340, 340, 340]}, "conductivity_over_relaxation_time_by_axis_1e18_per_ohm_m_s": {"a": {"300 K": [380, 380, 380, 380], "600 K": [380, 380, 380, 390], "900 K": [390, 390, 390, 390]}, "c": {"300 K": [250, 250, 250, 240], "600 K": [250, 250, 250, 240], "900 K": [250, 250, 250, 240]}}, "undoped_seebeck_coefficient_microvolt_per_K": {"300 K": 1, "600 K": 0, "900 K": -1}, "undoped_seebeck_coefficient_with_scattering_by_density_of_states_microvolt_per_K": {"300 K": 8, "600 K": 13, "900 K": 11}, "undoped_seebeck_coefficient_by_axis_microvolt_per_K": {"a": {"300 K": 0, "600 K": -4, "900 K": -7}, "c": {"300 K": 6, "600 K": 13, "900 K": 18}}, "undoped_conductivity_over_relaxation_time_1e18_per_ohm_m_s": {"300 K": 330, "600 K": 340, "900 K": 340}, "undoped_conductivity_over_relaxation_time_by_axis_1e18_per_ohm_m_s": {"a": {"300 K": 380, "600 K": 380, "900 K": 390}, "c": {"300 K": 250, "600 K": 250, "900 K": 250}}, "undoped_carriers_of_each_sign_per_cm3": {"300 K": 3.6e+21, "600 K": 3.6e+21, "900 K": 3.7e+21}, "fermi_level_above_the_conduction_band_bottom_eV": {"300 K": [0.98, 0.98, 0.98, 1.03], "600 K": [0.97, 0.98, 0.98, 1.03], "900 K": [0.97, 0.97, 0.98, 1.02]}, "conductivity_mass_in_electron_masses": {"300 K": [0.51, 0.51, 0.51, 0.55], "600 K": [0.51, 0.51, 0.51, 0.55], "900 K": [0.52, 0.52, 0.52, 0.55]}, "seebeck_mass_in_electron_masses": {"300 K": [0.82, 0.82, 0.82, 0.89], "600 K": [0.85, 0.85, 0.85, 0.91], "900 K": [0.88, 0.88, 0.88, 0.93]}, "highest_power_factor_over_relaxation_time_1e10_W_per_m_K2_s": {"300 K": 0.055, "600 K": 0.2, "900 K": 0.36}, "doping_at_that_power_factor_per_cm3": {"300 K": 1e+21, "600 K": 1e+21, "900 K": 1e+21}, "seebeck_coefficient_at_that_power_factor_microvolt_per_K": {"300 K": -1, "600 K": -2, "900 K": -3}, "overlap_of_these_bands_eV": 1.63}, "ground_state": {"method": "r²SCAN", "program": "our DFT code", "energy_above_hull_meV_per_atom": 0, "magnetic_order_without_4f_moments": "none"}, "notes_on_the_results": {"notes": ["The undoped crystal's own electrons and holes change the coefficient by 10 μV/K or more up to 10²¹ per cm³ at 300 K, up to 10²¹ at 600 K and up to 10²¹ at 900 K, and the second set's often at heavier doping and lower temperature too. Those values, of which some even have their sign reversed, hang on the overlap, and on giving electrons and holes the same relaxation time.", "The bands have an overlap of 1.63 eV, against an overlap of 1.57 eV without spin–orbit coupling. A narrow gap or an overlap can change much with the method, and these results with it. The 4f electrons of Tb are held in the core. That leaves out their moments, which would scatter the carriers, and their levels, which may lie in the gap and trap them.", "Within 0.3 eV of their bottom, the conduction bands have minima at a point near k = (0.25, 0, 0) (4 valleys, in one spin–orbit branch) and at a point near k = (0.25, 0, 0) (4 valleys, in one spin–orbit branch, 0.03 eV higher). Here k is in the reciprocal axes of the conventional cell. Valleys with a barrier of under 15 meV between them count as one. Where the coupling parts the spins, a valley that is named for a point may lie beside it.", "BoltzTraP2 interpolated the bands from 818 k-points that symmetry leaves distinct, and misses further points in and around the overlap by about 7 meV.", "If the real crystal has a gap, even HSE06 may leave it too narrow or closed, since the structure was relaxed without one, which can move the bonds that set it.", "The undoped values hang on the overlap, and the coefficient above all on the assumption that electrons and holes have the same relaxation time. At 900 K the two sets disagree even in its sign, so the bands alone don't settle it.", "The highest power factor is sought among the dopings of 10¹⁷ to 10²¹ per cm³ that give the coefficient the carriers' own sign, and leave the Fermi level within 0.5 eV of the overlap. At 300, 600 and 900 K it is still rising at one of those limits. At 300, 600 and 900 K its coefficient is under 100 μV/K in size, so the carriers' own conduction of heat would leave a poor thermoelectric."]}, "run_times": {"this_property": ["VASP, r²SCAN single point, 2 runs (5 atoms): 27 s (75 k-points, light settings) and 2.0 min (600 k-points) on 4 vCPUs (AMD EPYC).", "VASP, r²SCAN single point with band energies (5 atoms, 600 k-points, bands at 153 k-points): 3.6 min on 4 vCPUs (AMD EPYC).", "VASP, r²SCAN+SOC single point with band energies, 4 runs (5 atoms, 600 k-points): from 8.1 min (bands at 60 k-points) to 15 min (bands at 258 k-points) on 16 vCPUs, summing to 46 min.", "BoltzTraP2, band interpolation and Boltzmann transport (5 atoms, 18 bands, 818 irreducible k-points): 67 s on 4 vCPUs (AMD EPYC).", "BoltzTraP2, band interpolation and search for valleys (5 atoms, 18 bands, 818 irreducible k-points): 51 s on 4 vCPUs (AMD EPYC).", "Together these used 13 vCPU-hours."]}}